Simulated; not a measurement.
{"formula": "Zr4Ge2CN", "space_group": "P-3m1", "property": "electric field gradients and quadrupole couplings", "method": {"name": "r²SCAN", "program": "dft", "known_error": "In our tests on 74 crystals, 83 quadrupole couplings of various elements lay typically 10% from the measured ones, and within 25% four times in five, though small ones can be far off."}, "notes": ["The gradients are for atoms at rest. Vzz is the tensor's principal value of largest size. A coupling is the size of eQVzz/h, for the isotope's tabulated quadrupole moment Q (Stone, IAEA, INDC(NDS)-0833, 2021). A site's number counts its element's sites in the structure's order.", "At Zr1, Zr2, Ge and C, a coarser mesh of k-points may change the gradient by up to a quarter, or by 0.04 × 10²¹ V/m² where it is small."], "values": {"sites": {"Zr1": {"Vzz_1e21_V_per_m2": 1.23, "asymmetry": 0.0, "isotope": "91Zr", "quadrupole_coupling_size_MHz": 5.25, "highest_NQR_line_MHz": 1.58}, "Zr2": {"Vzz_1e21_V_per_m2": 0.24, "asymmetry": 0.0, "isotope": "91Zr", "quadrupole_coupling_size_MHz": 1.04, "highest_NQR_line_MHz": 0.312}, "Ge": {"Vzz_1e21_V_per_m2": -20.0, "asymmetry": 0.0, "isotope": "73Ge", "quadrupole_coupling_size_MHz": 95.0, "highest_NQR_line_MHz": 15.8}, "C": {"Vzz_1e21_V_per_m2": 0.16, "asymmetry": 0.0}, "N": {"Vzz_1e21_V_per_m2": -0.15, "asymmetry": 0.0, "Vzz_axis": "along c", "isotope": "14N", "quadrupole_coupling_size_MHz": 0.074, "highest_NQR_line_MHz": 0.056}}}, "structure": {"cell": {"a": 3.313, "c": 13.629}, "sites": [["Zr", "2d", "1/3", "2/3", 0.0943], ["Zr", "2d", "1/3", "2/3", 0.4085], ["Ge", "2d", "1/3", "2/3", 0.7482], ["C", "1a", 0, 0, 0], ["N", "1b", 0, 0, 0.5]], "relaxed_in": "r²SCAN", "starting_structure": "a calculated one from the Open Quantum Materials Database"}, "ground_state": {"method": "r²SCAN", "program": "dft", "energy_above_hull_meV_per_atom": 115, "magnetic_order": "none"}, "notes_on_the_results": {"notes": ["By Löwdin's projections, N's p orbital along the axis of Vzz holds 1.40 electrons, and the two across it 1.39 each on average. These counts move charge from anions to cations, so they compare only between sites with like neighbours, and to about 0.03 electron. In our tests an imbalance of under 0.2 electron followed the gradient poorly."]}, "run_times": {"this_property": ["r²SCAN single point with electric field gradients, 2 runs (8 atoms): 7 s (3,528 k-points) and 10 s (1,805 k-points) on 16 vCPUs (AMD EPYC).", "r²SCAN single point (8 atoms, 900 k-points): 12 s on 4 vCPUs (AMD EPYC).", "Together these used 5.3 vCPU-minutes."]}}